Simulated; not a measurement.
{"material": "amorphous Ge₀.₈B₀.₂O₁.₉ on GaN", "family": "amorphous insulators on GaN and silicon carbide", "design": {"channel": "GaN", "host": "Ge", "guest": "B", "share": 0.2, "nitrogen": 0}, "what": "one periodic stack of amorphous Ge₀.₈B₀.₂O₁.₉ and GaN(0001), with two interfaces", "formula": "Ga120B8Ge32H18N120O85", "method": "Quenched from the melt with the learned potential PET-MAD, and partly relaxed in r²SCAN with the channel's inner planes held. The barriers use this stack's line-up, HSE06 edges for the channel, and dielectric-dependent PBE0 edges for the vibrating glass. The channel is two mirrored halves, whose backs are capped with hydrogen and face each other across a gap.", "check_against_measurements": {"summary": "Barriers for holes were compared with 18 photoemission values from three groups, mostly of simple oxides on GaN. A change of insulator within one group's values was 0.63 eV off, against 1.03 eV for predicting no change, but among the metal oxides alone it was hardly better than predicting no change. Barriers for electrons failed the same check (1.6 eV off, no better than no change), and oxynitrides, the interface's own dipole and the other properties are unchecked.", "properties": {"barrier for holes": {"bar": "missed, with an error in a change of 0.63 eV, where 0.5 was allowed and predicting no change gives 1.03", "least_change_taken_as_resolved": "0.65 eV"}}, "failed": {"barrier for electrons": "an error in a change of 1.63 eV, against a bar of 0.50 and 1.60 for predicting no change"}}, "known_limit": "Against 12 measured cases on GaN and SiC, ten of this method's conduction edges were within about 0.8 eV, as often high as low. MgO's was about 3 eV too low, and that of an oxide of Al and Ti 1.5 eV too high. So a change in the barrier for electrons between insulators was no better than predicting none.", "caveats": ["By our own rule, a cell is partly crystallised if its cations' strongest Bragg peak is over half a perfect crystal's. Glassy ones have 0.15 to 0.4 of it, and some lie between.", "The hybrid's gaps of these glasses can miss those of real films by about 2 eV either way. Silica's is 9.9 eV against a measured 8.9 (Afanas'ev and Stesmans, 2000), and MgO's barriers on GaN are 2.3 eV for holes and 0.1 for electrons, against a measured 1.2 and 2.8 (Supardan and colleagues, 2019)."], "quench_ps": 14.4, "partly_crystallised": false, "strongest_bragg_peak_of_the_cations": 0.18, "barriers_ev": {"electrons": 1.716, "holes": 2.46}, "r2scan_gap_at_one_k_point_ev": 2.363, "largest_force_left_ev_angstrom": 0.089, "structure_from_learned_potential": {"lattice_angstrom": [[9.567, 5.524, 0.0], [-9.567, 5.524, 0.0], [0.0, 0.0, 47.631]], "sites_fractional": [["Ga", 0.0024, 0.5032, 0.59], ["Ga", 0.1697, 0.8316, 0.5893], ["Ga", 0.0033, 0.004, 0.5873], ["Ga", 0.1678, 0.3309, 0.5875], ["Ga", 0.3411, 0.6676, 0.5889], ["Ga", 0.3341, 0.166, 0.5881], ["Ga", 0.4999, 0.4977, 0.5887], ["Ga", 0.6711, 0.8365, 0.5903], ["Ga", 0.5028, 0.0004, 0.587], ["Ga", 0.6668, 0.3343, 0.5883], ["Ga", 0.8325, 0.6647, 0.59], ["Ga", 0.8339, 0.1675, 0.5878], ["N", 0.1722, 0.6679, 0.5762], ["N", 0.3338, 0.9963, 0.5753], ["N", 0.1692, 0.1653, 0.5739], ["N", 0.3335, 0.4987, 0.5752], ["N", 0.5063, 0.8365, 0.5753], ["N", 0.4997, 0.3304, 0.5747], ["N", 0.6673, 0.6674, 0.5763], ["N", 0.836, 0.0014, 0.5749], ["N", 0.667, 0.1672, 0.5744], ["N", 0.8353, 0.5011, 0.5757], ["N", 0.0034, 0.834, 0.577], ["N", 0.0013, 0.3363, 0.576], ["Ga", 0.1676, 0.6667, 0.5349], ["Ga", 0.3332, 0.9994, 0.5343], ["Ga", 0.1671, 0.1664, 0.5338], ["Ga", 0.3336, 0.4999, 0.5345], ["Ga", 0.5013, 0.8338, 0.5345], ["Ga", 0.5, 0.3329, 0.5343], ["Ga", 0.6668, 0.6669, 0.5352], ["Ga", 0.833, 0.9998, 0.5344], ["Ga", 0.6667, 0.167, 0.534], ["Ga", 0.8337, 0.5002, 0.5349], ["Ga", 0.0005, 0.8332, 0.535], ["Ga", 0.0001, 0.3341, 0.5348], ["N", 0.0, 0.5, 0.5211], ["N", 0.1667, 0.8333, 0.5211], ["N", 0.0, 0.0, 0.5211], ["N", 0.1667, 0.3333, 0.5211], ["N", 0.3333, 0.6667, 0.5211], ["N", 0.3333, 0.1667, 0.5211], ["N", 0.5, 0.5, 0.5211], ["N", 0.6667, 0.8333, 0.5211], ["N", 0.5, 0.0, 0.5211], ["N", 0.6667, 0.3333, 0.5211], ["N", 0.8333, 0.6667, 0.5211], ["N", 0.8333, 0.1667, 0.5211], ["Ga", 0.0, 0.5, 0.48], ["Ga", 0.1667, 0.8333, 0.48], ["Ga", 0.0, 0.0, 0.48], ["Ga", 0.1667, 0.3333, 0.48], ["Ga", 0.3333, 0.6667, 0.48], ["Ga", 0.3333, 0.1667, 0.48], ["Ga", 0.5, 0.5, 0.48], ["Ga", 0.6667, 0.8333, 0.48], ["Ga", 0.5, 0.0, 0.48], ["Ga", 0.6667, 0.3333, 0.48], ["Ga", 0.8333, 0.6667, 0.48], ["Ga", 0.8333, 0.1667, 0.48], ["N", 0.1667, 0.6667, 0.4666], ["N", 0.3333, 1.0, 0.4666], ["N", 0.1667, 0.1667, 0.4666], ["N", 0.3333, 0.5, 0.4666], ["N", 0.5, 0.8333, 0.4666], ["N", 0.5, 0.3333, 0.4666], ["N", 0.6667, 0.6667, 0.4666], ["N", 0.8333, 1.0, 0.4666], ["N", 0.6667, 0.1667, 0.4666], ["N", 0.8333, 0.5, 0.4666], ["N", 0.0, 0.8333, 0.4666], ["N", 1.0, 0.3333, 0.4666], ["Ga", 0.1667, 0.6667, 0.4255], ["Ga", 0.3333, 1.0, 0.4255], ["Ga", 0.1667, 0.1667, 0.4255], ["Ga", 0.3333, 0.5, 0.4255], ["Ga", 0.5, 0.8333, 0.4255], ["Ga", 0.5, 0.3333, 0.4255], ["Ga", 0.6667, 0.6667, 0.4255], ["Ga", 0.8333, 1.0, 0.4255], ["Ga", 0.6667, 0.1667, 0.4255], ["Ga", 0.8333, 0.5, 0.4255], ["Ga", 0.0, 0.8333, 0.4255], ["Ga", 1.0, 0.3333, 0.4255], ["N", 0.0, 0.5, 0.412], ["N", 0.1667, 0.8333, 0.412], ["N", 0.0, 0.0, 0.412], ["N", 0.1667, 0.3333, 0.412], ["N", 0.3333, 0.6667, 0.412], ["N", 0.3333, 0.1667, 0.412], ["N", 0.5, 0.5, 0.412], ["N", 0.6667, 0.8333, 0.412], ["N", 0.5, 0.0, 0.412], ["N", 0.6667, 0.3333, 0.412], ["N", 0.8333, 0.6667, 0.412], ["N", 0.8333, 0.1667, 0.412], ["Ga", 0.0, 0.5, 0.371], ["Ga", 0.1667, 0.8333, 0.371], ["Ga", 0.0, 0.0, 0.371], ["Ga", 0.1667, 0.3333, 0.371], ["Ga", 0.3333, 0.6667, 0.371], ["Ga", 0.3333, 0.1667, 0.371], ["Ga", 0.5, 0.5, 0.371], ["Ga", 0.6667, 0.8333, 0.371], ["Ga", 0.5, 0.0, 0.371], ["Ga", 0.6667, 0.3333, 0.371], ["Ga", 0.8333, 0.6667, 0.371], ["Ga", 0.8333, 0.1667, 0.371], ["N", 0.1667, 0.6667, 0.3575], ["N", 0.3333, 1.0, 0.3575], ["N", 0.1667, 0.1667, 0.3575], ["N", 0.3333, 0.5, 0.3575], ["N", 0.5, 0.8333, 0.3575], ["N", 0.5, 0.3333, 0.3575], ["N", 0.6667, 0.6667, 0.3575], ["N", 0.8333, 1.0, 0.3575], ["N", 0.6667, 0.1667, 0.3575], ["N", 0.8333, 0.5, 0.3575], ["N", 0.0, 0.8333, 0.3575], ["N", 1.0, 0.3333, 0.3575], ["H", 0.3333, 1.0, 0.3361], ["H", 0.1667, 0.1667, 0.3361], ["H", 0.3333, 0.5, 0.3361], ["H", 0.5, 0.8333, 0.3361], ["H", 0.6667, 0.6667, 0.3361], ["H", 0.6667, 0.1667, 0.3361], ["H", 0.8333, 0.5, 0.3361], ["H", 0.0, 0.8333, 0.3361], ["H", 1.0, 0.3333, 0.3361], ["Ga", 0.0006, 0.5027, 0.9999], ["Ga", 0.1673, 0.8392, 0.0019], ["Ga", 0.0018, 0.0019, 0.9994], ["Ga", 0.1698, 0.3409, 0.9988], ["Ga", 0.336, 0.6746, 0.9999], ["Ga", 0.3333, 0.1672, 0.001], ["Ga", 0.5045, 0.5019, 0.0004], ["Ga", 0.6665, 0.8346, 0.0013], ["Ga", 0.4997, 0.0021, 0.9996], ["Ga", 0.6653, 0.3315, 1.0], ["Ga", 0.8342, 0.6681, 0.0008], ["Ga", 0.8397, 0.1694, 0.999], ["N", 0.168, 0.6708, 0.0136], ["N", 0.3365, 0.0046, 0.0147], ["N", 0.1654, 0.1706, 0.0124], ["N", 0.3395, 0.5075, 0.0124], ["N", 0.4998, 0.8362, 0.0141], ["N", 0.501, 0.3366, 0.015], ["N", 0.6672, 0.6673, 0.0138], ["N", 0.8358, 0.0009, 0.0129], ["N", 0.6711, 0.1668, 0.0124], ["N", 0.8327, 0.4995, 0.0129], ["N", 0.9989, 0.8368, 0.0143], ["N", 0.0025, 0.3371, 0.0136], ["Ga", 0.1669, 0.667, 0.0545], ["Ga", 0.3345, 0.0011, 0.0549], ["Ga", 0.1665, 0.1674, 0.054], ["Ga", 0.3344, 0.5011, 0.054], ["Ga", 0.4995, 0.8336, 0.0546], ["Ga", 0.5004, 0.3339, 0.055], ["Ga", 0.6664, 0.6662, 0.0546], ["Ga", 0.8341, 0.0005, 0.0542], ["Ga", 0.6674, 0.1665, 0.0538], ["Ga", 0.8332, 0.4995, 0.0541], ["Ga", 0.9998, 0.8342, 0.0548], ["Ga", 0.0003, 0.3337, 0.0542], ["N", 0.0, 0.5, 0.068], ["N", 0.1667, 0.8333, 0.068], ["N", 0.0, 0.0, 0.068], ["N", 0.1667, 0.3333, 0.068], ["N", 0.3333, 0.6667, 0.068], ["N", 0.3333, 0.1667, 0.068], ["N", 0.5, 0.5, 0.068], ["N", 0.6667, 0.8333, 0.068], ["N", 0.5, 0.0, 0.068], ["N", 0.6667, 0.3333, 0.068], ["N", 0.8333, 0.6667, 0.068], ["N", 0.8333, 0.1667, 0.068], ["Ga", 0.0, 0.5, 0.1091], ["Ga", 0.1667, 0.8333, 0.1091], ["Ga", 0.0, 0.0, 0.1091], ["Ga", 0.1667, 0.3333, 0.1091], ["Ga", 0.3333, 0.6667, 0.1091], ["Ga", 0.3333, 0.1667, 0.1091], ["Ga", 0.5, 0.5, 0.1091], ["Ga", 0.6667, 0.8333, 0.1091], ["Ga", 0.5, 0.0, 0.1091], ["Ga", 0.6667, 0.3333, 0.1091], ["Ga", 0.8333, 0.6667, 0.1091], ["Ga", 0.8333, 0.1667, 0.1091], ["N", 0.1667, 0.6667, 0.1225], ["N", 0.3333, 1.0, 0.1225], ["N", 0.1667, 0.1667, 0.1225], ["N", 0.3333, 0.5, 0.1225], ["N", 0.5, 0.8333, 0.1225], ["N", 0.5, 0.3333, 0.1225], ["N", 0.6667, 0.6667, 0.1225], ["N", 0.8333, 1.0, 0.1225], ["N", 0.6667, 0.1667, 0.1225], ["N", 0.8333, 0.5, 0.1225], ["N", 0.0, 0.8333, 0.1225], ["N", 1.0, 0.3333, 0.1225], ["Ga", 0.1667, 0.6667, 0.1636], ["Ga", 0.3333, 1.0, 0.1636], ["Ga", 0.1667, 0.1667, 0.1636], ["Ga", 0.3333, 0.5, 0.1636], ["Ga", 0.5, 0.8333, 0.1636], ["Ga", 0.5, 0.3333, 0.1636], ["Ga", 0.6667, 0.6667, 0.1636], ["Ga", 0.8333, 1.0, 0.1636], ["Ga", 0.6667, 0.1667, 0.1636], ["Ga", 0.8333, 0.5, 0.1636], ["Ga", 0.0, 0.8333, 0.1636], ["Ga", 1.0, 0.3333, 0.1636], ["N", 0.0, 0.5, 0.177], ["N", 0.1667, 0.8333, 0.177], ["N", 0.0, 0.0, 0.177], ["N", 0.1667, 0.3333, 0.177], ["N", 0.3333, 0.6667, 0.177], ["N", 0.3333, 0.1667, 0.177], ["N", 0.5, 0.5, 0.177], ["N", 0.6667, 0.8333, 0.177], ["N", 0.5, 0.0, 0.177], ["N", 0.6667, 0.3333, 0.177], ["N", 0.8333, 0.6667, 0.177], ["N", 0.8333, 0.1667, 0.177], ["Ga", 0.0, 0.5, 0.2181], ["Ga", 0.1667, 0.8333, 0.2181], ["Ga", 0.0, 0.0, 0.2181], ["Ga", 0.1667, 0.3333, 0.2181], ["Ga", 0.3333, 0.6667, 0.2181], ["Ga", 0.3333, 0.1667, 0.2181], ["Ga", 0.5, 0.5, 0.2181], ["Ga", 0.6667, 0.8333, 0.2181], ["Ga", 0.5, 0.0, 0.2181], ["Ga", 0.6667, 0.3333, 0.2181], ["Ga", 0.8333, 0.6667, 0.2181], ["Ga", 0.8333, 0.1667, 0.2181], ["N", 0.1667, 0.6667, 0.2315], ["N", 0.3333, 1.0, 0.2315], ["N", 0.1667, 0.1667, 0.2315], ["N", 0.3333, 0.5, 0.2315], ["N", 0.5, 0.8333, 0.2315], ["N", 0.5, 0.3333, 0.2315], ["N", 0.6667, 0.6667, 0.2315], ["N", 0.8333, 1.0, 0.2315], ["N", 0.6667, 0.1667, 0.2315], ["N", 0.8333, 0.5, 0.2315], ["N", 0.0, 0.8333, 0.2315], ["N", 1.0, 0.3333, 0.2315], ["H", 0.3333, 1.0, 0.253], ["H", 0.1667, 0.1667, 0.253], ["H", 0.3333, 0.5, 0.253], ["H", 0.5, 0.8333, 0.253], ["H", 0.6667, 0.6667, 0.253], ["H", 0.6667, 0.1667, 0.253], ["H", 0.8333, 0.5, 0.253], ["H", 0.0, 0.8333, 0.253], ["H", 1.0, 0.3333, 0.253], ["O", 0.9895, 0.5778, 0.8485], ["O", 0.0166, 0.5326, 0.6279], ["O", 0.9712, 0.7651, 0.9215], ["O", 0.9063, 0.355, 0.8096], ["O", 0.8912, 0.6285, 0.7363], ["Ge", 0.6469, 0.6805, 0.8359], ["O", 0.6276, 0.3943, 0.7964], ["O", 0.0145, 0.517, 0.9615], ["O", 0.6073, 0.8254, 0.7708], ["Ge", 0.2289, 0.9836, 0.8434], ["Ge", 0.394, 0.8508, 0.9385], ["Ge", 0.5806, 0.7076, 0.7442], ["O", 0.0972, 0.2621, 0.8137], ["O", 0.1465, 0.0652, 0.7806], ["Ge", 0.2571, 0.0516, 0.7566], ["O", 0.9358, 0.0278, 0.7353], ["Ge", 0.2112, 0.2023, 0.8059], ["B", 0.8001, 0.6731, 0.6536], ["Ge", 0.5219, 0.4632, 0.7857], ["O", 0.4843, 0.8262, 0.6808], ["O", 0.1589, 0.2927, 0.6246], ["Ge", 0.6766, 0.9258, 0.8005], ["O", 0.3569, 0.2138, 0.9637], ["O", 0.5589, 0.9732, 0.8126], ["O", 0.2238, 0.6123, 0.67], ["O", 0.483, 0.4022, 0.9032], ["O", 0.4485, 0.1242, 0.8224], ["Ge", 0.9239, 0.179, 0.7334], ["O", 0.7746, 0.6349, 0.8416], ["Ge", 0.5237, 0.4687, 0.6597], ["O", 0.8756, 0.836, 0.7646], ["O", 0.6626, 0.1622, 0.6756], ["O", 0.4599, 0.5691, 0.6752], ["O", 0.4824, 0.4522, 0.6249], ["O", 0.3493, 0.326, 0.7855], ["Ge", 0.8423, 0.9316, 0.65], ["O", 0.7154, 0.3227, 0.8499], ["O", 0.5006, 0.0281, 0.628], ["O", 0.8715, 0.409, 0.7033], ["O", 0.5198, 0.4597, 0.9594], ["O", 0.247, 0.8845, 0.8169], ["O", 0.0252, 0.6769, 0.6813], ["Ge", 0.9421, 0.1081, 0.9369], ["O", 0.3196, 0.9904, 0.8739], ["Ge", 0.1101, 0.3603, 0.8898], ["B", 0.4913, 0.3122, 0.9609], ["Ge", 0.8965, 0.3967, 0.8448], ["O", 0.5668, 0.2479, 0.719], ["O", 0.3504, 0.0282, 0.6787], ["O", 0.1474, 0.8579, 0.7508], ["O", 0.4097, 0.0601, 0.7679], ["O", 0.29, 0.1112, 0.6251], ["Ge", 0.4079, 0.964, 0.7989], ["O", 0.7335, 0.8091, 0.7245], ["O", 0.2547, 0.3867, 0.8701], ["O", 0.1291, 0.6099, 0.7338], ["Ge", 0.9836, 0.581, 0.7131], ["Ge", 0.4331, 0.4433, 0.8712], ["O", 0.8779, 0.1756, 0.9613], ["O", 0.0179, 0.0165, 0.9571], ["O", 0.1788, 0.8844, 0.9653], ["O", 0.6985, 0.8546, 0.6284], ["Ge", 0.3992, 0.6711, 0.6604], ["O", 0.4422, 0.7009, 0.725], ["O", 0.7712, 0.5395, 0.9244], ["O", 0.1586, 0.51, 0.9105], ["Ge", 0.9514, 0.6994, 0.8335], ["Ge", 0.7175, 0.2498, 0.7076], ["B", 0.0999, 0.1745, 0.6388], ["Ge", 0.1132, 0.6563, 0.6525], ["O", 0.4814, 0.9843, 0.9618], ["O", 0.6067, 0.3008, 0.9631], ["O", 0.0136, 0.3002, 0.7598], ["O", 0.279, 0.1361, 0.7247], ["O", 0.6651, 0.3186, 0.6266], ["O", 0.2758, 0.8543, 0.9151], ["O", 0.0466, 0.8612, 0.8491], ["Ge", 0.6074, 0.5261, 0.9258], ["O", 0.1115, 0.175, 0.6674], ["O", 0.632, 0.809, 0.9644], ["O", 0.8463, 0.7976, 0.6682], ["O", 0.2187, 0.1352, 0.8381], ["O", 0.9661, 0.6812, 0.7966], ["O", 0.1887, 0.388, 0.9615], ["Ge", 0.3382, 0.0071, 0.643], ["O", 0.8446, 0.6969, 0.9635], ["O", 0.6407, 0.6872, 0.9146], ["O", 0.0606, 0.2163, 0.9119], ["O", 0.8053, 0.1543, 0.6259], ["B", 0.4383, 0.8015, 0.7081], ["O", 0.551, 0.5397, 0.7519], ["Ge", 0.1555, 0.5124, 0.947], ["O", 0.7262, 0.859, 0.8287], ["B", 0.8465, 0.8915, 0.741], ["O", 0.8267, 0.0747, 0.7887], ["O", 0.7033, 0.5505, 0.6664], ["O", 0.3087, 0.6829, 0.9585], ["B", 0.8656, 0.6641, 0.9372], ["O", 0.4295, 0.3061, 0.6756], ["O", 0.8523, 0.6802, 0.6276], ["Ge", 0.9655, 0.7461, 0.7641], ["Ge", 0.654, 0.837, 0.929], ["O", 0.5464, 0.6039, 0.8059], ["O", 0.752, 0.1478, 0.7307], ["O", 0.5134, 0.8466, 0.9152], ["Ge", 0.9579, 0.2467, 0.7943], ["O", 0.2058, 0.8284, 0.6322], ["O", 0.198, 0.0194, 0.912], ["O", 0.8119, 0.9744, 0.917], ["O", 0.9689, 0.3266, 0.8679], ["B", 0.9992, 0.1594, 0.6823], ["Ge", 0.6759, 0.1796, 0.6399], ["Ge", 0.2603, 0.7712, 0.7469], ["O", 0.9996, 0.0388, 0.6271], ["B", 0.2669, 0.9568, 0.9002], ["O", 0.4809, 0.3697, 0.8441], ["Ge", 0.4118, 0.1822, 0.6995], ["Ge", 0.5751, 0.2966, 0.8286], ["O", 0.3693, 0.8658, 0.7188], ["Ge", 0.0913, 0.917, 0.9395], ["O", 0.4034, 0.6945, 0.6248], ["O", 0.3394, 0.7928, 0.7786], ["O", 0.0209, 0.2521, 0.703], ["O", 0.5256, 0.6229, 0.8632], ["O", 0.8656, 0.0549, 0.6756]]}, "structure_after_r2scan": {"lattice_angstrom": [[9.567, 5.524, 0.0], [-9.567, 5.524, 0.0], [0.0, 0.0, 47.631]], "sites_fractional": [["Ga", 0.0016, 0.5024, 0.5899], ["Ga", 0.1684, 0.8301, 0.5894], ["Ga", 0.0029, 0.0036, 0.5875], ["Ga", 0.1671, 0.3304, 0.5878], ["Ga", 0.3407, 0.6667, 0.5893], ["Ga", 0.3329, 0.1648, 0.5883], ["Ga", 0.4995, 0.4967, 0.5888], ["Ga", 0.6707, 0.8359, 0.5904], ["Ga", 0.5013, 0.9997, 0.5871], ["Ga", 0.6664, 0.3342, 0.5884], ["Ga", 0.8314, 0.664, 0.5903], ["Ga", 0.8326, 0.1667, 0.5881], ["N", 0.1719, 0.6672, 0.5763], ["N", 0.3325, 0.9952, 0.5753], ["N", 0.1686, 0.165, 0.574], ["N", 0.3332, 0.4983, 0.5755], ["N", 0.5055, 0.8358, 0.5756], ["N", 0.4989, 0.3295, 0.5748], ["N", 0.6667, 0.6669, 0.5764], ["N", 0.8356, 0.0011, 0.5751], ["N", 0.6659, 0.1664, 0.5746], ["N", 0.8348, 0.501, 0.5758], ["N", 0.0024, 0.8333, 0.5772], ["N", 0.0003, 0.3352, 0.5761], ["Ga", 0.1676, 0.6667, 0.535], ["Ga", 0.333, 0.9993, 0.5344], ["Ga", 0.1671, 0.1666, 0.5339], ["Ga", 0.3335, 0.4998, 0.5347], ["Ga", 0.5013, 0.8337, 0.5347], ["Ga", 0.4999, 0.3328, 0.5344], ["Ga", 0.6667, 0.6669, 0.5352], ["Ga", 0.833, 0.9999, 0.5344], ["Ga", 0.6666, 0.167, 0.5341], ["Ga", 0.8335, 0.5002, 0.5349], ["Ga", 0.0003, 0.8331, 0.5351], ["Ga", 1.0, 0.3339, 0.5349], ["N", 0.0, 0.5, 0.5211], ["N", 0.1667, 0.8333, 0.5211], ["N", 0.0, 0.0, 0.5211], ["N", 0.1667, 0.3333, 0.5211], ["N", 0.3333, 0.6667, 0.5211], ["N", 0.3333, 0.1667, 0.5211], ["N", 0.5, 0.5, 0.5211], ["N", 0.6667, 0.8333, 0.5211], ["N", 0.5, 0.0, 0.5211], ["N", 0.6667, 0.3333, 0.5211], ["N", 0.8333, 0.6667, 0.5211], ["N", 0.8333, 0.1667, 0.5211], ["Ga", 0.0, 0.5, 0.48], ["Ga", 0.1667, 0.8333, 0.48], ["Ga", 0.0, 0.0, 0.48], ["Ga", 0.1667, 0.3333, 0.48], ["Ga", 0.3333, 0.6667, 0.48], ["Ga", 0.3333, 0.1667, 0.48], ["Ga", 0.5, 0.5, 0.48], ["Ga", 0.6667, 0.8333, 0.48], ["Ga", 0.5, 0.0, 0.48], ["Ga", 0.6667, 0.3333, 0.48], ["Ga", 0.8333, 0.6667, 0.48], ["Ga", 0.8333, 0.1667, 0.48], ["N", 0.1667, 0.6667, 0.4666], ["N", 0.3333, 1.0, 0.4666], ["N", 0.1667, 0.1667, 0.4666], ["N", 0.3333, 0.5, 0.4666], ["N", 0.5, 0.8333, 0.4666], ["N", 0.5, 0.3333, 0.4666], ["N", 0.6667, 0.6667, 0.4666], ["N", 0.8333, 1.0, 0.4666], ["N", 0.6667, 0.1667, 0.4666], ["N", 0.8333, 0.5, 0.4666], ["N", 0.0, 0.8333, 0.4666], ["N", 1.0, 0.3333, 0.4666], ["Ga", 0.1667, 0.6667, 0.4255], ["Ga", 0.3333, 1.0, 0.4255], ["Ga", 0.1667, 0.1667, 0.4255], ["Ga", 0.3333, 0.5, 0.4255], ["Ga", 0.5, 0.8333, 0.4255], ["Ga", 0.5, 0.3333, 0.4255], ["Ga", 0.6667, 0.6667, 0.4255], ["Ga", 0.8333, 1.0, 0.4255], ["Ga", 0.6667, 0.1667, 0.4255], ["Ga", 0.8333, 0.5, 0.4255], ["Ga", 0.0, 0.8333, 0.4255], ["Ga", 1.0, 0.3333, 0.4255], ["N", 0.0, 0.5, 0.412], ["N", 0.1667, 0.8333, 0.412], ["N", 0.0, 0.0, 0.412], ["N", 0.1667, 0.3333, 0.412], ["N", 0.3333, 0.6667, 0.412], ["N", 0.3333, 0.1667, 0.412], ["N", 0.5, 0.5, 0.412], ["N", 0.6667, 0.8333, 0.412], ["N", 0.5, 0.0, 0.412], ["N", 0.6667, 0.3333, 0.412], ["N", 0.8333, 0.6667, 0.412], ["N", 0.8333, 0.1667, 0.412], ["Ga", 0.0, 0.5, 0.371], ["Ga", 0.1667, 0.8333, 0.371], ["Ga", 0.0, 0.0, 0.371], ["Ga", 0.1667, 0.3333, 0.371], ["Ga", 0.3333, 0.6667, 0.371], ["Ga", 0.3333, 0.1667, 0.371], ["Ga", 0.5, 0.5, 0.371], ["Ga", 0.6667, 0.8333, 0.371], ["Ga", 0.5, 0.0, 0.371], ["Ga", 0.6667, 0.3333, 0.371], ["Ga", 0.8333, 0.6667, 0.371], ["Ga", 0.8333, 0.1667, 0.371], ["N", 0.1667, 0.6667, 0.3575], ["N", 0.3333, 1.0, 0.3575], ["N", 0.1667, 0.1667, 0.3575], ["N", 0.3333, 0.5, 0.3575], ["N", 0.5, 0.8333, 0.3575], ["N", 0.5, 0.3333, 0.3575], ["N", 0.6667, 0.6667, 0.3575], ["N", 0.8333, 1.0, 0.3575], ["N", 0.6667, 0.1667, 0.3575], ["N", 0.8333, 0.5, 0.3575], ["N", 0.0, 0.8333, 0.3575], ["N", 1.0, 0.3333, 0.3575], ["H", 0.3333, 1.0, 0.3361], ["H", 0.1667, 0.1667, 0.3361], ["H", 0.3333, 0.5, 0.3361], ["H", 0.5, 0.8333, 0.3361], ["H", 0.6667, 0.6667, 0.3361], ["H", 0.6667, 0.1667, 0.3361], ["H", 0.8333, 0.5, 0.3361], ["H", 0.0, 0.8333, 0.3361], ["H", 1.0, 0.3333, 0.3361], ["Ga", 0.9978, 0.5009, 0.0001], ["Ga", 0.1652, 0.8369, 0.0019], ["Ga", 0.9992, 0.9998, 0.9998], ["Ga", 0.1672, 0.3393, 0.9991], ["Ga", 0.3339, 0.6726, 0.9996], ["Ga", 0.3305, 0.1657, 0.0014], ["Ga", 0.5026, 0.5005, 0.0003], ["Ga", 0.6634, 0.8322, 0.0012], ["Ga", 0.4967, 0.0, 0.9994], ["Ga", 0.6628, 0.3296, 0.0001], ["Ga", 0.8316, 0.6661, 0.0008], ["Ga", 0.837, 0.1673, 0.9992], ["N", 0.1662, 0.6689, 0.0136], ["N", 0.3338, 0.0027, 0.0146], ["N", 0.163, 0.1691, 0.0126], ["N", 0.3375, 0.506, 0.0123], ["N", 0.4974, 0.8346, 0.014], ["N", 0.4987, 0.3351, 0.0151], ["N", 0.6653, 0.6656, 0.0139], ["N", 0.8331, 0.9985, 0.0129], ["N", 0.6683, 0.1648, 0.0124], ["N", 0.8302, 0.4978, 0.013], ["N", 0.9968, 0.8349, 0.0142], ["N", 0.9998, 0.3351, 0.0137], ["Ga", 0.1668, 0.6668, 0.0545], ["Ga", 0.3341, 0.0007, 0.0549], ["Ga", 0.166, 0.1672, 0.0541], ["Ga", 0.3343, 0.5011, 0.054], ["Ga", 0.499, 0.8334, 0.0546], ["Ga", 0.5001, 0.3339, 0.055], ["Ga", 0.6661, 0.666, 0.0546], ["Ga", 0.8336, 0.0, 0.0542], ["Ga", 0.6669, 0.1661, 0.0538], ["Ga", 0.8328, 0.4994, 0.0542], ["Ga", 0.9995, 0.8338, 0.0548], ["Ga", 0.9999, 0.3335, 0.0543], ["N", 0.0, 0.5, 0.068], ["N", 0.1667, 0.8333, 0.068], ["N", 0.0, 0.0, 0.068], ["N", 0.1667, 0.3333, 0.068], ["N", 0.3333, 0.6667, 0.068], ["N", 0.3333, 0.1667, 0.068], ["N", 0.5, 0.5, 0.068], ["N", 0.6667, 0.8333, 0.068], ["N", 0.5, 0.0, 0.068], ["N", 0.6667, 0.3333, 0.068], ["N", 0.8333, 0.6667, 0.068], ["N", 0.8333, 0.1667, 0.068], ["Ga", 0.0, 0.5, 0.1091], ["Ga", 0.1667, 0.8333, 0.1091], ["Ga", 0.0, 0.0, 0.1091], ["Ga", 0.1667, 0.3333, 0.1091], ["Ga", 0.3333, 0.6667, 0.1091], ["Ga", 0.3333, 0.1667, 0.1091], ["Ga", 0.5, 0.5, 0.1091], ["Ga", 0.6667, 0.8333, 0.1091], ["Ga", 0.5, 0.0, 0.1091], ["Ga", 0.6667, 0.3333, 0.1091], ["Ga", 0.8333, 0.6667, 0.1091], ["Ga", 0.8333, 0.1667, 0.1091], ["N", 0.1667, 0.6667, 0.1225], ["N", 0.3333, 1.0, 0.1225], ["N", 0.1667, 0.1667, 0.1225], ["N", 0.3333, 0.5, 0.1225], ["N", 0.5, 0.8333, 0.1225], ["N", 0.5, 0.3333, 0.1225], ["N", 0.6667, 0.6667, 0.1225], ["N", 0.8333, 1.0, 0.1225], ["N", 0.6667, 0.1667, 0.1225], ["N", 0.8333, 0.5, 0.1225], ["N", 0.0, 0.8333, 0.1225], ["N", 1.0, 0.3333, 0.1225], ["Ga", 0.1667, 0.6667, 0.1636], ["Ga", 0.3333, 1.0, 0.1636], ["Ga", 0.1667, 0.1667, 0.1636], ["Ga", 0.3333, 0.5, 0.1636], ["Ga", 0.5, 0.8333, 0.1636], ["Ga", 0.5, 0.3333, 0.1636], ["Ga", 0.6667, 0.6667, 0.1636], ["Ga", 0.8333, 1.0, 0.1636], ["Ga", 0.6667, 0.1667, 0.1636], ["Ga", 0.8333, 0.5, 0.1636], ["Ga", 0.0, 0.8333, 0.1636], ["Ga", 1.0, 0.3333, 0.1636], ["N", 0.0, 0.5, 0.177], ["N", 0.1667, 0.8333, 0.177], ["N", 0.0, 0.0, 0.177], ["N", 0.1667, 0.3333, 0.177], ["N", 0.3333, 0.6667, 0.177], ["N", 0.3333, 0.1667, 0.177], ["N", 0.5, 0.5, 0.177], ["N", 0.6667, 0.8333, 0.177], ["N", 0.5, 0.0, 0.177], ["N", 0.6667, 0.3333, 0.177], ["N", 0.8333, 0.6667, 0.177], ["N", 0.8333, 0.1667, 0.177], ["Ga", 0.0, 0.5, 0.2181], ["Ga", 0.1667, 0.8333, 0.2181], ["Ga", 0.0, 0.0, 0.2181], ["Ga", 0.1667, 0.3333, 0.2181], ["Ga", 0.3333, 0.6667, 0.2181], ["Ga", 0.3333, 0.1667, 0.2181], ["Ga", 0.5, 0.5, 0.2181], ["Ga", 0.6667, 0.8333, 0.2181], ["Ga", 0.5, 0.0, 0.2181], ["Ga", 0.6667, 0.3333, 0.2181], ["Ga", 0.8333, 0.6667, 0.2181], ["Ga", 0.8333, 0.1667, 0.2181], ["N", 0.1667, 0.6667, 0.2315], ["N", 0.3333, 1.0, 0.2315], ["N", 0.1667, 0.1667, 0.2315], ["N", 0.3333, 0.5, 0.2315], ["N", 0.5, 0.8333, 0.2315], ["N", 0.5, 0.3333, 0.2315], ["N", 0.6667, 0.6667, 0.2315], ["N", 0.8333, 1.0, 0.2315], ["N", 0.6667, 0.1667, 0.2315], ["N", 0.8333, 0.5, 0.2315], ["N", 0.0, 0.8333, 0.2315], ["N", 1.0, 0.3333, 0.2315], ["H", 0.3333, 1.0, 0.253], ["H", 0.1667, 0.1667, 0.253], ["H", 0.3333, 0.5, 0.253], ["H", 0.5, 0.8333, 0.253], ["H", 0.6667, 0.6667, 0.253], ["H", 0.6667, 0.1667, 0.253], ["H", 0.8333, 0.5, 0.253], ["H", 0.0, 0.8333, 0.253], ["H", 1.0, 0.3333, 0.253], ["O", 0.9679, 0.563, 0.8483], ["O", 0.0117, 0.5288, 0.6278], ["O", 0.9616, 0.7564, 0.9216], ["O", 0.882, 0.334, 0.8109], ["O", 0.8785, 0.6208, 0.7359], ["Ge", 0.6234, 0.6661, 0.8365], ["O", 0.6177, 0.3896, 0.7977], ["O", 0.0066, 0.5112, 0.9617], ["O", 0.5947, 0.8139, 0.7724], ["Ge", 0.2019, 0.967, 0.8429], ["Ge", 0.385, 0.8447, 0.9384], ["Ge", 0.5695, 0.7003, 0.7452], ["O", 0.094, 0.2669, 0.8124], ["O", 0.1302, 0.0578, 0.7799], ["Ge", 0.2428, 0.0458, 0.7562], ["O", 0.9279, 0.0197, 0.7361], ["Ge", 0.198, 0.1941, 0.8054], ["B", 0.7974, 0.6738, 0.6539], ["Ge", 0.5091, 0.4538, 0.7863], ["O", 0.4764, 0.8165, 0.6819], ["O", 0.158, 0.2926, 0.625], ["Ge", 0.6627, 0.9176, 0.8015], ["O", 0.352, 0.2043, 0.9638], ["O", 0.5504, 0.9757, 0.8114], ["O", 0.2157, 0.6065, 0.6704], ["O", 0.4687, 0.3899, 0.9039], ["O", 0.4325, 0.1167, 0.8217], ["Ge", 0.915, 0.1699, 0.7331], ["O", 0.7509, 0.6187, 0.8407], ["Ge", 0.5198, 0.4651, 0.6599], ["O", 0.8603, 0.8245, 0.7649], ["O", 0.6515, 0.1585, 0.6756], ["O", 0.4442, 0.5546, 0.6755], ["O", 0.481, 0.4519, 0.6251], ["O", 0.3401, 0.3099, 0.7846], ["Ge", 0.8422, 0.9329, 0.65], ["O", 0.6958, 0.3094, 0.8514], ["O", 0.4962, 0.0271, 0.628], ["O", 0.8636, 0.3978, 0.7047], ["O", 0.5117, 0.4512, 0.9595], ["O", 0.2299, 0.8769, 0.8161], ["O", 0.0128, 0.666, 0.6813], ["Ge", 0.9312, 0.0972, 0.9373], ["O", 0.2967, 0.975, 0.8727], ["Ge", 0.0945, 0.3489, 0.8902], ["B", 0.4856, 0.3047, 0.9611], ["Ge", 0.8761, 0.3815, 0.8458], ["O", 0.5559, 0.2349, 0.7201], ["O", 0.3396, 0.0202, 0.679], ["O", 0.1334, 0.8506, 0.7508], ["O", 0.394, 0.0515, 0.7673], ["O", 0.2855, 0.1079, 0.6251], ["Ge", 0.3939, 0.9595, 0.7989], ["O", 0.7201, 0.8054, 0.7252], ["O", 0.237, 0.371, 0.8705], ["O", 0.117, 0.6026, 0.7344], ["Ge", 0.9726, 0.5724, 0.7134], ["Ge", 0.4152, 0.4277, 0.8719], ["O", 0.8669, 0.1652, 0.9614], ["O", 0.0101, 0.0081, 0.9576], ["O", 0.1698, 0.8702, 0.9648], ["O", 0.6978, 0.8543, 0.6286], ["Ge", 0.3908, 0.6635, 0.661], ["O", 0.4299, 0.6926, 0.7264], ["O", 0.7605, 0.5306, 0.9238], ["O", 0.1469, 0.5001, 0.9107], ["Ge", 0.9276, 0.6822, 0.8329], ["Ge", 0.7071, 0.2398, 0.7081], ["B", 0.1011, 0.1739, 0.6391], ["Ge", 0.1061, 0.651, 0.6528], ["O", 0.473, 0.9774, 0.9618], ["O", 0.6026, 0.2963, 0.9634], ["O", 0.9916, 0.2897, 0.7601], ["O", 0.2682, 0.1299, 0.724], ["O", 0.6632, 0.3185, 0.6267], ["O", 0.2692, 0.8472, 0.9143], ["O", 0.0218, 0.844, 0.8486], ["Ge", 0.5964, 0.5158, 0.9256], ["O", 0.1138, 0.1736, 0.6677], ["O", 0.6195, 0.7963, 0.9648], ["O", 0.8482, 0.8002, 0.6682], ["O", 0.1941, 0.1195, 0.8375], ["O", 0.9475, 0.6662, 0.7962], ["O", 0.1807, 0.382, 0.9617], ["Ge", 0.3328, 0.0031, 0.6431], ["O", 0.8324, 0.6856, 0.9633], ["O", 0.6281, 0.6763, 0.9147], ["O", 0.0483, 0.2058, 0.9122], ["O", 0.8009, 0.1526, 0.6262], ["B", 0.4269, 0.7918, 0.7089], ["O", 0.5444, 0.5341, 0.7528], ["Ge", 0.1473, 0.5062, 0.9471], ["O", 0.6997, 0.8448, 0.8306], ["B", 0.8346, 0.884, 0.7415], ["O", 0.8223, 0.0591, 0.7911], ["O", 0.6987, 0.5539, 0.6673], ["O", 0.301, 0.6767, 0.9583], ["B", 0.8546, 0.6544, 0.937], ["O", 0.4358, 0.2996, 0.6748], ["O", 0.848, 0.6772, 0.6279], ["Ge", 0.9518, 0.7365, 0.7639], ["Ge", 0.6429, 0.8258, 0.9294], ["O", 0.5183, 0.5861, 0.8072], ["O", 0.7414, 0.132, 0.7293], ["O", 0.5049, 0.8389, 0.9155], ["Ge", 0.9436, 0.2357, 0.7949], ["O", 0.2005, 0.8242, 0.6325], ["O", 0.1863, 0.0093, 0.9122], ["O", 0.803, 0.9611, 0.9176], ["O", 0.9506, 0.3146, 0.8692], ["B", 0.0014, 0.1583, 0.6827], ["Ge", 0.6714, 0.1781, 0.64], ["Ge", 0.248, 0.7649, 0.7474], ["O", 0.9996, 0.0388, 0.6272], ["B", 0.2526, 0.9458, 0.8997], ["O", 0.459, 0.3521, 0.8447], ["Ge", 0.404, 0.1746, 0.6997], ["Ge", 0.5593, 0.2862, 0.8291], ["O", 0.3556, 0.8555, 0.7188], ["Ge", 0.0815, 0.9069, 0.9399], ["O", 0.3984, 0.6949, 0.6256], ["O", 0.3281, 0.7875, 0.7789], ["O", 0.0226, 0.2474, 0.7041], ["O", 0.5064, 0.6074, 0.8646], ["O", 0.8669, 0.0567, 0.6756]]}, "definitions": "The barrier for holes is the channel's valence edge less the insulator's, and that for electrons is the insulator's conduction edge less the channel's. By our own rule, the glass's valence edge passes over one filled level for every 20 anions, which in oxides usually puts it 0.2 to 0.7 eV under the highest, and with nitrogen can put it further. Its conduction edge passes over up to as many empty levels that are spread over fewer than ten atoms.", "run_times": ["r²SCAN and HSE06 on the channel's crystal (4 atoms): 11 s on 16 vCPUs (Intel Xeon).", "melt, quench and vibrations of the glass with PET-MAD, 6 runs (116 atoms): 2,607 to 2,742 s each on 4 vCPUs (AMD EPYC).", "r²SCAN relaxation of the glass in the DFT code, 6 runs (116 atoms): 144 to 982 s each on 16 vCPUs (AMD EPYC, Intel Xeon).", "levels of the glass in the DFT code, once with HSE06 and twice with dielectric-dependent PBE0, 6 runs (116 atoms): 396 to 903 s each on 16 vCPUs (AMD EPYC, Intel Xeon).", "melt and quench of the insulator on the channel with PET-MAD, 10 runs (293 atoms): 1,197 to 1,933 s each on 16 vCPUs (AMD EPYC).", "r²SCAN relaxation of the stack in the DFT code, 10 runs (383 atoms): 331 to 1,830 s each on 16 vCPUs (AMD EPYC, Intel Xeon)."]}